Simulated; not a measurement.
{"step": "Co(iPr-amd)2* → Co(CH3CH(CH3)NC(CH2)NCH(CH3)CH3)(iPr-amd)* + H*", "covered_by": "I*, 6 in the cell, or 4.0 a nm²", "abbreviations": {"iPr-amd": "N,N'-diisopropylacetamidinate, C8H17N2"}, "face": "CoSi₂(111)", "about": "Part of a network of reactions for the thermal atomic layer deposition of CoSi2 on itself. The slab was cut from the crystal at rev-vdW-DF2's lattice (a = 5.349 Å), and is 10.7 Å thick, with its lowest 50% of atoms held and Si outermost. In rev-vdW-DF2 it had the lowest surface energy of 18 endings of 9 low-index faces that aren't polar, each in its smallest cell, at chemical potentials midway between those of the film's equilibria with its two neighbouring solids. In rev-vdW-DF2's tests of this slab with Cl, CO and an adatom, a finer k-mesh than the energies' moved an energy of adsorption by up to 0.02 eV (1.6%), a wider cell (where the site was the same) by 0.01 eV (1.2%), and more held layers by 0.09 eV (7.5%), where the percentages are of those energies' mean size.", "method": "Plane-wave PAW DFT in our DFT code. rev-vdW-DF2 made the structures and vibrations, from starts that learned potentials proposed, and r²SCAN+rVV10, optB88-vdW and RPBE are single points on those structures. optB88-vdW is close kin to rev-vdW-DF2, so their agreement shows little. RPBE has no dispersion, so it binds large fragments too weakly, to the slab and to each other. A star marks what is adsorbed. Energies are electronic, with no zero-point energy unless they say so. PET-MAD ran with D3 dispersion. The slab is Co48Si96, with its lowest 72 atoms held, in a cell of 1.49 nm² by 32.5 Å, with a dipole correction. Its k-mesh is 2×2 shifted for structures and 3×3 shifted for energies, which are extrapolated from a Gaussian smearing of 0.2 eV. Each energy had a search for lower electronic states. rev-vdW-DF2's also tested for a magnet, and the other methods have spin only where it found one. In a bond or a structure the slab's atoms are marked (s) and the layer's (l), and z is from the slab's highest atom under the layer alone. Atoms count as bonded within 1.22 times the sum of their covalent radii plus 0.1 Å, and hollows of different stacking aren't told apart. Wavenumbers are with the slab held still, so by the reduced mass the stretch of a bond to one of its atoms is too low, by up to about half where that atom is much the lighter. The layer is held still too, so the stretch of a heavy atom's bond to one of its light atoms can be several times too low. The layer's copies are spectators, and whatever the equation names is added to them. Every structure has that same count, which stay whole on the slab but are arranged anew, and its energy is taken against the layer alone, as its own search arranged it, which needn't be the lowest way. What is added can squeeze the spectators into the rest of a small cell, which can cost more than on a wide face at this coverage. Only a metal atom that is added, bare or in a complex, may bond to spectators, and not if one of its ligands is their like. Any other bond to one counts as another species, and so as another step. Whether such a layer would form, or last at a process's temperature, isn't tested here. Each reactant and product is at its lowest found, in a cell of its own with the whole layer. But Co(iPr-amd)2* was sought by landing the free molecule, so a lower form may lie behind a barrier. A path may pass through such a form, and the values still count from the given one.", "the_layer_alone_in_rev-vdW-DF2": {"copies_by_their_bonds": {"I to 1 Co and 1 Si": 6}}, "search": "The learned potential PET-MAD began 18 scans and 40 guesses with the bonds half made, tried tops in 112 further arrangements of the spectators, and refined the lowest. A further search put DFT's top on the clean face among the spectators. DFT tried only the lowest few paths, and a lower one may exist. Moves between sites, of the spectators too, are taken to be faster than the step.", "known_errors": ["Against 15 barriers of small molecules on Ru, Rh, Ir and NiAl, derived from measurements (three are those of functionals that match molecular beams, one of them RPBE), the mean absolute error was 0.41 eV (46% of the mean size) in rev-vdW-DF2, 0.50 (55%) in r²SCAN+rVV10, 0.35 (39%) in optB88-vdW and 0.16 (18%) in RPBE. On average rev-vdW-DF2 put the 7 from the gas 0.56 eV (77%) too low, the 5 splittings on the surface 0.29 eV (31%) too low and the 3 recombinations 0.28 eV (22%) too high. In rev-vdW-DF2, 29 differences between them of over 0.2 eV (0.87 on average) were 58% off, and 86% had the right sign. So rev-vdW-DF2 missed our pass mark (0.2 eV and 25%, with differences under 50% off and 85% right in sign). RPBE met it. Trends between faces are barely tested. No measured case had a halogen, a precursor or a large ligand, or was on Mo or a silicide.", "In all 26 whole reactions that were checked against tabulated enthalpies (of metal halides, carbonyls and RuO₄), all four methods put the way from the gaseous precursor to the film too far uphill, by a mean 1.6 to 1.9 eV a molecule (47% to 57% of the mean size). Their spread doesn't show this error, and how it's shared among the steps is unknown.", "That check is of clean faces. Among spectators only two values were checked, water's binding among O on Ru and CO's barrier to burning among O on Rh (with 0.44 of a layer, against the measured 0.5), and the mean absolute error was 0.18 eV (20% of the mean size) in rev-vdW-DF2, 0.33 (37%) in r²SCAN+rVV10, 0.18 (21%) in optB88-vdW and 0.27 (30%) in RPBE. These are too few for a pass.", "A lower arrangement may exist. A fragment that is no step's reactant has seldom had such a start.", "Of 161 random states and tops on covered faces, a search twice as long from another seed found one lower by over 0.1 eV for 29 (18%), by 1.12 eV at most, and only a higher one for 25. It found one for 1 of the 2 that had none.", "In 14 random cases with no spin in the narrower cells, VASP's r²SCAN+rVV10 gave the saddles' heights over their two ends within 0.008 eV of this program's on average (1.0% of their mean size), and 0.04 eV at worst."], "outcome": "The top is a saddle that was converged on DFT's forces, with a negative curvature along its mode. DFT relaxations from its two sides gave the structures before and after it. Those could stop at 0.05 eV/Å, so either may be a shelf and no true minimum.", "top_above_the_reactants_eV": {"covered": {"rev-vdW-DF2": 1.67, "r²SCAN+rVV10": 1.85, "optB88-vdW": 1.69, "RPBE": 2.29, "range": "0.62 eV, 33% of their mean size (0.18 eV without RPBE)"}}, "top_above_the_free_molecule_eV": {"covered": {"rev-vdW-DF2": 0.09, "r²SCAN+rVV10": 0.66, "optB88-vdW": -0.27, "RPBE": 3.18, "range": "3.45 eV, 329% of their mean size (0.93 eV without RPBE)", "signs": "differ"}}, "rates": {"about": "By transition-state theory, at kT/h over the highest in free energy of the top and the two sides, with no tunnelling, diffusion or count of equivalent paths. Where two fragments meet, a constant is per site, and is to be multiplied by both coverages. The adsorbate's atoms vibrate harmonically on a rigid slab, with imaginary modes and those under 50 cm⁻¹ raised to that, which understates the entropy of what is loosely bound. They leave out the layer's own vibrations and the entropy of its arrangements. The products apart have no energy here, so no rise to them is counted.", "°C": [200, 300, 400], "forward": {"rev-vdW-DF2_zero_point_change_to_the_top_eV": -0.15, "rev-vdW-DF2_prefactor_over_the_top_at_300_°C_per_s": "4.5e+11", "log10_rate_constant_per_s": {"rev-vdW-DF2": [-4.5, -1.6, 0.3], "r²SCAN+rVV10": [-6.4, -3.2, -1.0], "optB88-vdW": [-4.7, -1.9, 0.2], "RPBE": [-11.2, -7.2, -4.3], "range": [6.7, 5.6, 4.6], "range_without_RPBE": [1.9, 1.6, 1.3]}}, "from_the_gas": {"about": "Of an ideal gas that is trapped at every collision, and then either leaves or takes this step, on 15 sites a nm². It assumes a free way to where the path begins, which may be a ready hole in the layer, so the real chance may be orders of magnitude lower.", "collisions_per_site_and_s_at_10_Pa": [4400.0, 4000.0, 3700.0], "log10_chance_per_collision_if_the_way_in_is_free": {"rev-vdW-DF2": [-8.1, -8.0, -7.9], "r²SCAN+rVV10": [-14.2, -13.0, -12.1], "optB88-vdW": [-4.2, -4.8, -5.2], "RPBE": [-41.0, -35.1, -31.0], "range": [36.8, 30.3, 25.8], "range_without_RPBE": [10.0, 8.2, 6.9]}}}, "in_rev-vdW-DF2": {"apart": {"Co(iPr-amd)2*": "it lies clear of the slab; Co to a spectator's I"}, "along_the_path": {"before": {"eV_against_the_top_on_the_structures_mesh": -1.31, "parting_C2–H4_Å": 1.11, "bonded": "no bond to the slab; Co to a spectator's I"}, "top": {"eV_against_the_top_on_the_structures_mesh": 0.0, "parting_C2–H4_Å": 1.51, "bonded": "H to 1 Si; Co to a spectator's I"}, "after": {"eV_against_the_top_on_the_structures_mesh": -1.39, "parting_C2–H4_Å": 2.32, "bonded": "C to 1 Si; H to 1 Co; Co to a spectator's I"}}, "at_the_top": {"bonds_to_the_slab_Å": {"H4–Si(s)": [1.68]}, "own_bonds_Å": {"Co1–C6": 2.37, "C2–C6": 1.46, "Co1–N7": 1.91, "C6–N7": 1.36, "N7–C8": 1.46, "C8–C10": 1.53, "C8–C14": 1.53, "Co1–N18": 1.88, "C6–N18": 1.35, "N18–C19": 1.45, "C19–C21": 1.54, "C19–C25": 1.53, "C29–C33": 1.5, "Co1–N34": 1.92, "C33–N34": 1.34, "N34–C35": 1.46, "C35–C37": 1.53, "C35–C41": 1.53, "Co1–N45": 1.91, "C33–N45": 1.34, "N45–C46": 1.46, "C46–C48": 1.54, "C46–C52": 1.53}, "bader_charge_e": -0.15, "bader_charges_e": {"Co1": 1.0, "C2": -0.18, "C6": 0.92, "N7": -1.06, "C8": 0.37, "C10": 0.02, "C14": 0.01, "N18": -1.09, "C19": 0.37, "C21": 0.02, "C25": 0.01, "C29": 0.01, "C33": 1.0, "N34": -1.12, "C35": 0.38, "C37": 0.02, "C41": 0.02, "N45": -1.12, "C46": 0.38, "C48": 0.02, "C52": 0.02}, "work_function_eV": {"the_layer_alone": 4.58, "with_it": 3.83}, "moment_of_the_cell_μB": 1.38, "wavenumbers_cm-1": "1288i 34 41 46 52 57 60 62 74 86 89 98 106 119 125 134 135 144 150 161 173 189 196 212 215 229 233 237 240 251 255 263 264 282 284 306 313 343 358 389 395 399 414 419 429 448 455 469 475 504 542 547 587 631 666 686 787 796 815 837 854 865 868 896 896 900 906 911 917 922 922 932 945 968 983 1003 1045 1059 1096 1103 1105 1108 1111 1121 1125 1128 1132 1149 1159 1182 1197 1268 1285 1311 1315 1316 1324 1327 1332 1338 1340 1341 1342 1348 1354 1357 1362 1365 1373 1384 1405 1418 1421 1422 1426 1430 1431 1433 1434 1435 1437 1440 1440 1446 1447 1449 1452 1455 1459 1477 1498 1546 2872 2887 2930 2931 2936 2938 2938 2941 2945 2946 2958 2965 2988 2991 2996 2996 3000 3000 3001 3004 3005 3007 3010 3014 3015 3017 3025 3028 3029 3032 3033 3069 3076", "to_the_nearest_spectators_Å": ["Co1–I(l) 2.95", "H5–I(l) 2.88", "H3–I(l) 2.95"]}}, "notes": ["Each method takes the free molecule at its own lowest spin, with 1 unpaired electron in rev-vdW-DF2, but 3 in r²SCAN+rVV10 and 3 in RPBE. On the surface they all began from rev-vdW-DF2's spin, so one that favours another may bind it too weakly, by up to several tenths of an eV.", "Co(iPr-amd)2* is bound differently on the clean face (Co to 1 Co and 1 Si; N to 1 Si (×2)), so the two faces' values are of unlike states.", "The two faces' tops are bound in unlike ways, so their difference includes a change of path.", "In RPBE the reactant lies above the free molecule at this structure, so barriers and rates from that state mean little there."], "doubts": ["The barrier to getting through the layer from the gas has no estimate here, and may be what limits this step."], "run_times": ["a search for a fragment's layers with the learned potential PET-MAD (158 atoms): 3,680 s on 16 vCPUs (AMD EPYC).", "anneals by molecular dynamics, and relaxations with a learned potential, and not DFT (150 atoms): 153 s on one shared H100.", "relaxations with a learned potential, and not DFT (150 atoms): 2 s on one shared H100.", "rev-vdW-DF2 relaxation of a slab in our DFT code, 4 runs (150 atoms): 108 to 171 s each on 16 vCPUs (AMD EPYC).", "rev-vdW-DF2 single point on a slab in our DFT code, with a search for lower electronic states, 3 runs (150 atoms): 118 to 2,638 s each on 16 vCPUs (AMD EPYC, Intel Xeon).", "a search for a fragment's poses with the learned potential PET-MAD (199 atoms): 2,814 s on 16 vCPUs (AMD EPYC).", "a search for a step's saddles with the learned potential PET-MAD, 3 runs (199 to 205 atoms): 2,895 to 5,343 s each on 16 vCPUs (AMD EPYC, Intel Xeon).", "a search for a fragment's poses among spectators with the learned potential PET-MAD (205 atoms): 1,149 s on 16 vCPUs (AMD EPYC).", "rev-vdW-DF2 search for a saddle and its ends in our DFT code, with the learned potential PET-MAD choosing the steps, 3 runs (205 atoms): 3,177 to 5,949 s each on 16 vCPUs (AMD EPYC, Intel Xeon).", "r²SCAN+rVV10 single point on a slab in our DFT code, with a search for lower electronic states (150 atoms): 717 s on 16 vCPUs (Intel Xeon).", "optB88-vdW single point on a slab in our DFT code, with a search for lower electronic states (150 atoms): 332 s on 16 vCPUs (Intel Xeon).", "RPBE single point on a slab in our DFT code, with a search for lower electronic states (150 atoms): 85 s on 16 vCPUs (AMD EPYC).", "rev-vdW-DF2 single point on a slab in our DFT code, with a search for lower electronic states (205 atoms): 521 s on 32 vCPUs (AMD EPYC).", "r²SCAN+rVV10 single point on a slab in our DFT code, with a search for lower electronic states (205 atoms): 801 s on 32 vCPUs (AMD EPYC).", "optB88-vdW single point on a slab in our DFT code, with a search for lower electronic states (205 atoms): 364 s on 32 vCPUs (AMD EPYC).", "RPBE single point on a slab in our DFT code, with a search for lower electronic states (205 atoms): 336 s on 32 vCPUs (AMD EPYC).", "rev-vdW-DF2 force constants of an adsorbate by finite differences in our DFT code, 10 runs (205 atoms): 1,761 to 7,120 s each on 16 vCPUs (AMD EPYC, Intel Xeon)."]}